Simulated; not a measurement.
{"formula": "Ta2Mo3", "space_group": "P4/mmm", "property": "relaxed structure and formation energy", "method": {"name": "r²SCAN", "program": "dft", "known_error": "On alloys and other crystals with few anions or none in our tests, it missed measured formation enthalpies by 0.05 eV per atom and volumes by 1.5% on average. Its competing phases and elements may have used any of our builds. Put on one zero, their energies agreed within 0.13 meV per atom in nine of ten, but about one magnetic run in fifty ended in another state."}, "notes": ["A learned potential took the relaxation's first steps, and DFT finished it. No distortion of lower symmetry was looked for, except any that an order of spins or orbitals brings, so the crystal may be unstable against one.", "The values with spin–orbit coupling rest on a further run, with no atom moved. All the others leave it out.", "The hull is built from a list of measured and predicted phases of these elements, in the same method. Most of those were relaxed by a learned potential and then loosely by DFT, which in a few left the potential's cell as it was.", "In our tests the cohesive energies of 22 transition metals missed by 0.4 eV per atom on average, and a compound carries its elements' errors in proportion.", "The states at the Fermi level are averaged over about 0.1 eV.", "A label such as Ta1 counts that element's sites, in the structure's order.", "The formation energy is relative to bcc Ta and bcc Mo."], "values": {"formation_energy_eV_per_atom": -0.178, "energy_above_hull_meV_per_atom": 21, "cohesive_energy_eV_per_atom": 6.74, "band_gap_eV": 0.0, "states_at_fermi_level_per_eV_per_atom": 0.47, "unenhanced_sommerfeld_coefficient_mJ_per_K2_per_mol_of_atoms": 1.11, "density_g_per_cm3": 13.13, "volume_Å3_per_atom": 16.44, "magnetic_order": "none", "formation_energy_with_spin_orbit_eV_per_atom": -0.184, "band_gap_with_spin_orbit_eV": 0.0, "states_at_fermi_level_with_spin_orbit_per_eV_per_atom": 0.46, "dimensions_of_bonding": 3, "is_polar": false, "nearest_neighbours_Å": {"Mo–Mo": 2.74, "Ta–Mo": 2.77}, "neighbours": {"Ta1": "9 Mo (4 at 2.77, 4 at 2.80 and 1 at 3.19 Å) and 5 Ta (4 at 3.20 and 1 at 3.22 Å)", "Ta2": "8 Mo (4 at 2.78 and 4 at 2.79 Å) and 6 Ta (4 at 3.20, 1 at 3.22 and 1 at 3.23 Å)", "Mo1": "12 Mo (8 at 2.74 and 4 at 3.20 Å) and 2 Ta at 3.19 Å", "Mo2": "8 Ta at 2.78 Å and 6 Mo (4 at 3.20 and 2 at 3.24 Å)", "Mo3": "10 Mo (4 at 2.74 and 6 at 3.09 to 3.24 Å) and 4 Ta at 2.80 Å", "Mo4": "8 Ta (4 at 2.77 and 4 at 2.79 Å) and 6 Mo (4 at 3.20 and 2 at 3.24 Å)"}, "lowest_mixture_of_other_formulas": [{"formula": "Ta3Mo4", "space_group": "I4/mmm", "share_of_atoms": 0.7, "formation_energy_eV_per_atom": -0.199, "structure_is_from": "Alexandria"}, {"formula": "TaMo2", "space_group": "I4/mmm", "share_of_atoms": 0.3, "formation_energy_eV_per_atom": -0.182, "structure_is_from": "OQMD"}], "energy_above_that_mixture_meV_per_atom": 16}, "structure": {"cell": {"a": 3.202, "c": 16.038}, "sites": [["Ta", "2g", 0, 0, 0.1986], ["Ta", "2g", 0, 0, 0.3993], ["Mo", "1a", 0, 0, 0], ["Mo", "1d", 0.5, 0.5, 0.5], ["Mo", "2h", 0.5, 0.5, 0.0963], ["Mo", "2h", 0.5, 0.5, 0.2981]], "relaxed_in": "r²SCAN", "before_relaxation": {"source": "a calculated one from the Alexandria database", "space_group": "P4/mmm", "cell": {"a": 3.216, "c": 16.081}, "sites": [["Ta", "2g", 0, 0, 0.1986], ["Ta", "2g", 0, 0, 0.3993], ["Mo", "1a", 0, 0, 0], ["Mo", "1d", 0.5, 0.5, 0.5], ["Mo", "2h", 0.5, 0.5, 0.0965], ["Mo", "2h", 0.5, 0.5, 0.2981]]}}, "notes_on_the_results": {"notes": ["The crystal lies 21 meV per atom above another structure of this formula, one from Alexandria in space group I4/mmm. That structure has a formation energy of −0.199 eV per atom and 16.4 Å³ per atom, and is listed with 5 atoms in its primitive cell. On its own mesh of k-points, that structure's gap is zero in r²SCAN.", "No lower state came from starting with parallel spins."]}, "run_times": {"relaxation_and_ground_state": ["The learned potential PET-MAD, first guess at the structure, which DFT may not use (10 atoms): 9 s on 4 vCPUs (Intel Xeon).", "r²SCAN single point, 5 runs (10 atoms): from 9 s (256 k-points, light settings) to 16 s (512 k-points) on 4 vCPUs (AMD EPYC), summing to 62 s.", "r²SCAN relaxation, 2 runs (10 atoms): 6 s (256 k-points, 5 steps) and 11 s (512 k-points, 4 steps) on 16 vCPUs (AMD EPYC).", "r²SCAN single point with band energies (10 atoms, 288 k-points, bands at 145 k-points): 11 s on 16 vCPUs (AMD EPYC).", "r²SCAN single point with density of states (10 atoms, 162 k-points, 1,296-point k-mesh for the density of states): 15 s on 4 vCPUs (AMD EPYC).", "r²SCAN+SOC single point with density of states (10 atoms, 162 k-points, 1,296-point k-mesh for the density of states): 23 s on 16 vCPUs (AMD EPYC).", "Together these used 19 vCPU-minutes."]}}